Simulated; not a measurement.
{"reaction": "TaCl4(Me-amd) → TaCl3(Me-amd) + Cl", "what": "Loss of Cl from tetrachloro(N,N'-dimethylacetamidinato)tantalum as a radical, in the gas", "ligands": {"Me-amd": "N,N'-dimethylacetamidinato"}, "about": "Each species is calculated as one uncharged molecule in vacuum, in its lowest form found, whatever its form in a real solid, liquid or vapour. Molecules are chosen to fill series, and some have never been made.", "series": ["Loss of Cl from TaCl4Z as a radical, in the gas"], "method": {"program": "The DFT code, in Gaussian basis sets, with all electrons and scalar relativity (X2C).", "structures": "Shapes, conformers and spins were searched with the learned potential OrbMol-v2. The lowest few of each spin were then relaxed in PBE0-D3(BJ), which also gave the harmonic vibrations. That used x2c-TZVPPall on C and H, and the energies' basis on other atoms.", "energies": "Single points on those structures, each with a search for lower electronic states, in x2c-TZVPPall (quadruple zeta from K on) with added diffuse functions, and with no counterpoise correction. Open shells are unrestricted, and so is a singlet where that lowers it. Each species has the spin that is lowest in ωB97M-V, which is the main method. ωB97M(2) is a double hybrid. Its second-order term can fail badly for a partly filled d shell, above all in the first row.", "CCSD(T)": "On restricted Hartree–Fock orbitals, in x2c-TZVPPall, plus MP2's change on going to x2c-QZVPPall with added diffuse functions. Hf to Hg instead have cc-pwCVTZ-PP and cc-pwCVQZ-PP, with core potentials. The valence is correlated, with any shells just under it, and the rest is frozen. It isn't extrapolated to a complete basis.", "thermal_terms": "An ideal gas at 1 bar, of rigid rotors with PBE0-D3(BJ)'s unscaled harmonic vibrations. The entropy of modes under about 100 cm⁻¹ is damped by Grimme's formula. Only one conformer counts, so entropies and free energies of floppy molecules are rough. All the methods share these terms, and the spin–orbit shift.", "charges_and_bond_orders": "Intrinsic charges and spin populations come from the DFT code's own form of intrinsic atomic orbitals, and bond orders are Wiberg–Mayer indices in similar orbitals.", "spin_orbit_coupling": "Its shift is that of self-consistent two-component PBE0, in a triple-zeta basis with spin–orbit core potentials on heavy atoms. A light degenerate radical has its first-order lowering instead, and a free F, Cl or Br atom has its hydride's shift plus that lowering (an atom's from the DFT code's built-in PBE atom)."}, "check_against_measurements": "On 30 measured transition metals' bond enthalpies (nearly all to F, Cl or methyl, and none of them to Zr or Hf), ωB97M-V is off by a mean of 18 kJ/mol (4.8%), and passes the marks that were set beforehand. Its changes between like molecules are 23% off, and 47 of the 49 clear ones have the right sign. The other methods' mean errors are PBE0-D3(BJ) 3.7%, r²SCAN-D4 6.2%, ωB97M(2) 5.3%, CCSD(T) 3.8% on 25. CCSD(T)'s leaves out 1 case with a free Cu atom or opposed spins, withheld by a rule made after this check showed that such values can be far off.", "check_of_the_search": "Of 139 random reactions that were searched again, with 2.5 times the effort and other random starts, 0 of 263 species and 2 of 32 saddles came out over 4 kJ/mol lower. The largest fall in a barrier was 41 kJ/mol (13%). The reaction enthalpies moved by a mean of 0.1 kJ/mol (0.04%). That leaves out 1 whose repeat hadn't ended.", "products_less_reactants": {"enthalpy_at_298_K_kJ_per_mol": {"ωB97M-V": 363.4, "PBE0-D3(BJ)": 369.9, "r²SCAN-D4": 382.5, "ωB97M(2)": 372.1, "CCSD(T)": 366.9}, "agreement": "The 5 values agree on its sign. They span 19 kJ/mol, or 5% of ωB97M-V's.", "its_parts_kJ_per_mol": {"ωB97M-V electronic energy": 372.0, "spin–orbit shift": -5.8, "PBE0-D3(BJ) zero-point energy": -4.4, "heating to 298 K": 1.6}, "PBE0-D3(BJ)_entropy_at_298_K_J_per_mol_K": 139, "ωB97M-V_Gibbs_energy_at_1_bar_kJ_per_mol": {"298 K": 322, "500 K": 293, "700 K": 264}, "D3(BJ)_dispersion's_part_of_PBE0's_value_kJ_per_mol": 13.3}, "the_broken_bond_in_PBE0-D3(BJ)": {"ligand": "Cl", "distances_Å": {"Ta–Cl": 2.344}, "bond_order": 0.87, "relaxed_force_constant_N_per_m": 183, "ligand's_intrinsic_charge_e": -0.37, "ligand's_Bader_charge_e": -0.6, "electronic_energy_to_part_the_unrelaxed_fragments_kJ_per_mol": 447, "their_relaxation_afterwards_kJ_per_mol": {"the rest": -69, "the ligand": 0}}, "ceilings_on_the_rate": {"method": "A rough ceiling, as no path was searched: the equilibrium constant, times the rate at which the two products would rejoin if every collision of hard spheres 5 Å across did so, and at most kT/h. A barrier to rejoining, a change of spin or the need to line up makes the real rate lower, perhaps by powers of ten. It's the forward rate alone, in the high-pressure limit, so a small molecule at a reactor's pressure can be far slower, and a surface far faster. The rates aren't checked against measurements, and an error of 10 kJ/mol changes one 8-fold at 300 °C. The methods share their entropies, whose error can be tenfold too, and isn't in the spread.", "200 °C": {"log10_of_the_rate_per_s": {"ωB97M-V": -23.0, "PBE0-D3(BJ)": -23.7, "r²SCAN-D4": -25.1, "ωB97M(2)": -23.9, "CCSD(T)": -23.4}, "spread_across_methods_in_powers_of_ten": 2.1, "in_ωB97M-V": {"set_by": "the products' parting", "ΔH_kJ_per_mol": 363, "log10_of_the_prefactor_of_exp(−ΔH/RT)_per_s": 17.1}}, "300 °C": {"log10_of_the_rate_per_s": {"ωB97M-V": -16.0, "PBE0-D3(BJ)": -16.6, "r²SCAN-D4": -17.7, "ωB97M(2)": -16.8, "CCSD(T)": -16.3}, "spread_across_methods_in_powers_of_ten": 1.7, "in_ωB97M-V": {"set_by": "the products' parting", "ΔH_kJ_per_mol": 363, "log10_of_the_prefactor_of_exp(−ΔH/RT)_per_s": 17.1}}, "400 °C": {"log10_of_the_rate_per_s": {"ωB97M-V": -11.1, "PBE0-D3(BJ)": -11.6, "r²SCAN-D4": -12.6, "ωB97M(2)": -11.7, "CCSD(T)": -11.3}, "spread_across_methods_in_powers_of_ten": 1.5, "in_ωB97M-V": {"set_by": "the products' parting", "ΔH_kJ_per_mol": 363, "log10_of_the_prefactor_of_exp(−ΔH/RT)_per_s": 17.1}}}, "species": [{"species": "TaCl4(Me-amd)", "name": "tetrachloro(N,N'-dimethylacetamidinato)tantalum", "formula": "C4H9Cl4N2Ta", "spin": "singlet", "starts_relaxed": {"by the learned potential": 24, "by DFT, until clearly higher": 1}, "in_PBE0-D3(BJ)": {"bonds_to_the_centre": [{"ligand": "Cl", "count": 2, "distances_Å": {"Ta–Cl": 2.311}, "bond_order": 0.95, "relaxed_force_constant_N_per_m": 221, "ligand's_intrinsic_charge_e": -0.32}, {"ligand": "Cl", "count": 2, "distances_Å": {"Ta–Cl": 2.344}, "bond_order": 0.87, "relaxed_force_constant_N_per_m": 183, "ligand's_intrinsic_charge_e": -0.37}, {"ligand": "Me-amd", "count": 1, "binds": "by 2 of its 2 possible donor atoms", "distances_Å": {"Ta–N": [2.117, 2.12]}, "sum_of_those_bonds'_orders": 1.24, "ligand's_intrinsic_charge_e": -0.05}], "angles_degrees": {"Cl–Ta–Cl": [90, 91, 115, 179], "Cl–Ta–N": [88, 90, 91, 92, 153], "N–Ta–N": [61]}, "centre's_charge_e": {"intrinsic": 1.42, "Bader": 2.72}, "dipole_moment_D": 6.89, "highest_filled_level_eV": -7.2, "orbital_gap_eV": 4.29, "zero_point_energy_kJ_per_mol": 359.0, "entropy_at_298_K_J_per_mol_K": 552, "strongest_harmonic_infrared_bands_[cm⁻¹,km/mol]": [[346, 172], [368, 171], [1293, 130], [1585, 210], [1598, 122]], "atoms_Å": "Ta 0.000 0.000 0.000; Cl -0.344 1.990 1.122; Cl 2.019 0.824 -0.860; Cl -2.031 -0.838 0.804; Cl 1.150 -1.611 1.190; C -1.849 1.810 -2.111; N -1.033 0.695 -1.716; C -0.803 -0.387 -2.440; C -1.219 -0.606 -3.847; N -0.124 -1.251 -1.703; C 0.470 -2.467 -2.179; H -1.548 2.205 -3.085; H -2.908 1.539 -2.150; H -1.732 2.603 -1.376; H -1.793 -1.531 -3.927; H -0.337 -0.710 -4.481; H -1.824 0.218 -4.215; H 1.495 -2.295 -2.522; H -0.107 -2.897 -3.001; H 0.505 -3.192 -1.367"}}, {"species": "TaCl3(Me-amd)", "name": "trichloro(N,N'-dimethylacetamidinato)tantalum", "formula": "C4H9Cl3N2Ta", "spin": "doublet", "⟨S²⟩_in_ωB97M-V": 0.753, "starts_relaxed": {"by the learned potential": 24, "by DFT, until clearly higher": 1}, "in_PBE0-D3(BJ)": {"bonds_to_the_centre": [{"ligand": "Cl", "count": 2, "distances_Å": {"Ta–Cl": 2.336}, "bond_order": 0.88, "relaxed_force_constant_N_per_m": 210, "ligand's_intrinsic_charge_e": -0.41}, {"ligand": "Cl", "count": 1, "distances_Å": {"Ta–Cl": 2.268}, "bond_order": 1.06, "relaxed_force_constant_N_per_m": 272, "ligand's_intrinsic_charge_e": -0.3}, {"ligand": "Me-amd", "count": 1, "binds": "by 2 of its 2 possible donor atoms", "distances_Å": {"Ta–N": [2.094, 2.095]}, "sum_of_those_bonds'_orders": 1.31, "ligand's_intrinsic_charge_e": -0.14}], "angles_degrees": {"Cl–Ta–Cl": [96, 107], "Cl–Ta–N": [87, 113, 114, 136], "N–Ta–N": [62]}, "centre's_charge_e": {"intrinsic": 1.25, "Bader": 2.33}, "centre's_intrinsic_spin_population": 0.87, "dipole_moment_D": 7.03, "highest_filled_level_eV": -4.66, "orbital_gap_eV": 2.83, "zero_point_energy_kJ_per_mol": 354.7, "entropy_at_298_K_J_per_mol_K": 525, "strongest_harmonic_infrared_bands_[cm⁻¹,km/mol]": [[356, 134], [402, 70], [1429, 112], [1550, 265], [3029, 105]], "atoms_Å": "Ta 0.000 0.000 0.000; Cl -1.167 2.023 -0.044; Cl -0.043 -0.748 2.141; Cl 2.112 0.931 -0.361; C -2.861 -0.434 -1.603; N -1.527 -0.793 -1.195; C -0.663 -1.419 -1.992; C -0.936 -1.854 -3.385; N 0.523 -1.477 -1.389; C 1.714 -1.960 -2.042; H -2.868 0.194 -2.499; H -3.464 -1.325 -1.793; H -3.330 0.130 -0.801; H -1.989 -2.095 -3.518; H -0.331 -2.722 -3.642; H -0.683 -1.052 -4.084; H 1.929 -1.421 -2.970; H 1.629 -3.027 -2.267; H 2.559 -1.818 -1.374"}}, {"species": "Cl", "name": "chlorine atom", "formula": "Cl", "smiles": "[Cl]", "spin": "doublet", "⟨S²⟩_in_ωB97M-V": 0.752}], "run_times": ["search over shapes, conformers and spins, with the learned potential OrbMol-v2, 2 runs (19 to 20 atoms): 78 to 158 s each on 4 vCPUs (AMD EPYC).", "PBE0-D3(BJ) relaxations and vibrations, in the DFT code (20 atoms): 470 s on 16 vCPUs (AMD EPYC).", "single points in four functionals, with PBE0's charges and bond orders, in the DFT code (20 atoms): 200 s on 16 vCPUs (AMD EPYC).", "PBE0-D3(BJ) relaxation along soft imaginary modes, and vibrations, in the DFT code (20 atoms): 507 s on 16 vCPUs (AMD EPYC).", "PBE0-D3(BJ) relaxations and vibrations, in the DFT code (19 atoms): 2,807 s on 8 vCPUs (AMD EPYC).", "single points in four functionals, with PBE0's charges and bond orders, in the DFT code, 2 runs (19 atoms): 451 to 720 s each on 8 vCPUs (AMD EPYC, Intel Xeon).", "PBE0-D3(BJ) relaxation along soft imaginary modes, and vibrations, in the DFT code (19 atoms): 2,999 s on 8 vCPUs (AMD EPYC).", "PBE0-D3(BJ) relaxations and vibrations, in the DFT code (1 atoms): 5 s on 4 vCPUs (Intel Xeon).", "single points in four functionals, with PBE0's charges and bond orders, in the DFT code (1 atoms): 7 s on 4 vCPUs (Intel Xeon).", "PBE0 single points without and with spin–orbit coupling, in the DFT code, 2 runs (19 to 20 atoms): 47 to 134 s each on 8 vCPUs (AMD EPYC).", "CCSD(T) in a triple-zeta basis, and MP2 in a quadruple-zeta one, in the DFT code (20 atoms): 40 s on one H200.", "CCSD(T) in a triple-zeta basis, and MP2 in a quadruple-zeta one, in the DFT code (19 atoms): 129 s on one H100.", "PBE0 single points without and with spin–orbit coupling, in the DFT code (2 atoms): 3 s on 4 vCPUs (AMD EPYC).", "CCSD(T) in a triple-zeta basis, and MP2 in a quadruple-zeta one, in the DFT code (1 atoms): 4 s on 4 vCPUs (AMD EPYC).", "PBE0-D3(BJ) single points of the two unrelaxed fragments, in the DFT code (19 atoms): 49 s on 8 vCPUs (AMD EPYC)."]}